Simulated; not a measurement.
{"formula": "Th2O(PO4)2", "space_group": "Cmce", "property": "point defect", "of": {"defect": "S on O's site", "site": ["O", "8f", 0, 0.0519, 0.6236]}, "method": {"name": "r²SCAN supercell at one k-point, searched from several starting structures in PBEsol, corrected for its size, and set against HSE06's band edges", "program": "VASP 6.6.1, with our DFT code for the band edges and the permittivity, and pydefect 0.10.1 for the correction"}, "notes": ["The remaining notes are on the crystal's structure and ground state.", "The gap in r²SCAN is typically 20 to 30% too narrow, by our tests."], "caution": "Some of these results are doubtful; see the notes after them.", "values": {"host_band_gap_eV": 6.95, "stable_charges": [3, 2, 0, -2], "further_charges_may_be_stable": true, "transition_levels": [{"charges": "+3/+2", "above_valence_band_eV": 0.68, "below_conduction_band_eV": 6.28}, {"charges": "+2/0", "above_valence_band_eV": 1.95, "below_conduction_band_eV": 5.01}, {"charges": "0/-2", "above_valence_band_eV": 5.22, "below_conduction_band_eV": 1.73}], "formation_energy_with_fermi_level_at_valence_band_top_eV": {"+4": -3.59, "+3": -3.7, "+2": -3.03, "+1": -0.53, "0": 0.86, "-2": 11.3}, "formation_energy_with_fermi_level_in_mid_gap_eV": 0.86, "growth_for_these_energies": {"favours_the_defect": "most", "chemical_potentials_from_elements_at_0_K_eV": {"S": 0.0, "O": -2.51}, "in_equilibrium_with": ["the phases into which the crystal would decompose, in its place", "solid ThO₂ from the Materials Project", "solid ThOS from the Materials Project"]}, "unpaired_electrons": {"+3": 1, "+2": 0, "0": 0, "-2": 0}}, "structure": {"cell": {"a": 7.219, "b": 9.266, "c": 12.915}, "sites": [["Th", "8f", 0, 0.2072, 0.0725], ["P", "8f", 0, 0.1104, 0.3595], ["O", "4a", 0, 0, 0], ["O", "8f", 0, 0.0519, 0.6236], ["O", "8f", 0, 0.1462, 0.2448], ["O", "16g", 0.167, 0.1822, 0.416]], "relaxed_in": "r²SCAN", "starting_structure": "a calculated one from the Materials Project"}, "ground_state": {"method": "r²SCAN", "program": "our DFT code", "energy_above_hull_meV_per_atom": 9, "magnetic_order": "none"}, "notes_on_the_results": {"notes": ["Charges from +4 to −4 were calculated, in a supercell of 104 atoms whose images lie 11.7 Å apart. There, at one mean-value k-point, away from Γ, VASP relaxed 33 defect structures with PBEsol, and then, with r²SCAN, the best at each charge that the defect held. A relaxation stops, often at its first step in the second functional, once it is predicted to gain under 4 meV more in the first or 8 meV in the second, and that gain is counted. One that runs out of steps may have up to 50 meV left. The size correction (after Kumagai and Oba) uses a static permittivity of 8.7 to 9.6 by axis. Of three sites it is on the one that is lowest at a charge of 0, by 0.23 and 0.44 eV in PBEsol. Its other charges were started only there, and on another site its levels may differ. Of the four sites that O has, only three were calculated.", "Aligned by the mean electrostatic potential, HSE06's valence-band top lies 0.79 eV below r²SCAN's, and its conduction-band bottom 0.38 eV above r²SCAN's, whose gap is 5.78 eV with the supercell's settings. These values leave out spin–orbit coupling, which narrows the ground state's gap by 0.10 eV. Unless it is said below, a deep level stays put while those edges move, so its depth changes by that edge's shift.", "The level (+2/0) takes more than one electron at once (negative U), and there the charge +1 lies 0.55 eV higher. The level (0/−2) takes more than one electron at once (negative U), and there the charge −1 lies 1.02 eV higher.", "At a charge of 0, it has 1 P at 2.00 Å, where O had 1 P at 1.52 Å and 1 Th at 2.33 Å (of which 1 Th is now 2.97 Å away), and lies 1.1 Å off the site, and one O atom has moved 1.0 Å away from the defect's site. At a charge of +2, it has 1 O at 1.65 Å, where O had 1 P at 1.52 Å and 1 Th at 2.33 Å (of which 1 Th is now 3.05 Å away and 1 P is now 2.15 Å away), and lies 1.6 Å off the site, and one O atom has moved 1.1 Å towards the defect's site. At a charge of −2, it has 3 Th at 2.84 to 2.91 Å, 8 O at 2.86 to 3.44 Å and 2 P at 3.03 to 3.25 Å, where O had 1 P at 1.52 Å, 1 Th at 2.33 Å and 2 O at 2.53 to 3.18 Å, and lies 2.5 Å off the site, and 2 O atoms have moved 0.7 to 0.8 Å away from the defect's site. At a charge of +3, with one unpaired electron and 83% of the atoms' spin on one S and one O, it has 1 O at 1.54 Å, where O had 1 P at 1.52 Å and 1 Th at 2.33 Å (of which 1 Th is now 3.12 Å away and 1 P is now 2.21 Å away), and lies 1.5 Å off the site, and one O atom has moved 1.2 Å towards the defect's site. At a charge of −4, it has 3 Th at 2.79 to 2.90 Å and 5 O at 2.95 to 3.26 Å, where O had 1 P at 1.52 Å, 1 Th at 2.33 Å and 2 O at 2.53 to 3.18 Å (of which 1 P is now 3.58 Å away), and lies 2.2 Å off the site, and one P atom has moved 1.4 Å off its site.", "These energies put the crystal 9 meV per atom above its competing phases of other formulas, which is within the functional's error, so it is taken as level with them, which narrows the chemical potentials' range or fixes them.", "The following capture's numbers are only for information, and aren't settled, since the energy of one of its two charges isn't. At a charge of −4 the defect can capture a hole from the valence-band top, which frees 5.69 eV. The atoms then move, by 4.8 amu^½ Å in mass-weighted distance, and give 1.09 eV to phonons, so the emission peaks at 4.60 eV. Of that relaxation, 0.24 eV is the correction for the cell's size, mostly for the ions' polarisation beyond it. The motion and its forces are only those within the cell. By the forces that set off that motion, the phonons' mean energy is 66 meV, and so the Huang–Rhys factor is 17. That makes the band 0.63 eV wide at half its height in the cold, and 0.68 eV at 300 K. The two states' parabolas cross 4.8 eV up, which is the classical barrier to capture without light. Any error in HSE06's gap passes into these energies. This capture is at the level (−3/−4), 5.69 eV above the valence-band top and 1.26 eV below the conduction-band bottom. That isn't among the levels above, since the state at a charge of −3 misses being stable by 0.49 eV where it comes nearest. In that state, with one unpaired electron and 51% of the atoms' spin on one P, it has 3 Th at 2.79 to 2.93 Å, 5 O at 2.94 to 3.23 Å and 1 P at 3.31 Å, where O had 1 P at 1.52 Å, 1 Th at 2.33 Å and 2 O at 2.53 to 3.18 Å, and lies 2.2 Å off the site, and one P atom has moved 1.2 Å off its site.", "Much of the conduction-band bottom lies on Th, whose 5f levels r²SCAN misplaces, so the defect's levels are less sure than usual.", "At a charge of −4, but for the move of the conduction-band bottom to HSE06's, electrons are bound hardly more deeply than in the perfect crystal, if at all, and may lie on the host. So that charge isn't counted. Whether a charge more negative than −2 is stable isn't known, since that turns on an energy that this method can't give.", "These numbers aren't settled, and are only for information. With the Fermi level at the valence-band top, the formation energy came out at 17.98 eV at a charge of −3 and 23.67 eV at −4. Counted from the valence-band top, the runs put the level (−2/−4) at 6.18 eV.", "With the Fermi level at the valence-band top, the formation energy is 7.11 eV at a charge of −1. By these runs that charge is never stable.", "O₂ is taken as no richer than at 1000 K and 1 bar, and all else is at 0 K. With the Fermi level less than 1.51 eV above the valence-band top, or less than 1.30 eV below the conduction-band bottom, its energy is below zero, so it would form until it had pushed the Fermi level back.", "At a charge of +4, where it isn't stable, the last carriers may be the band's own, which only so small a cell holds near the defect. The size correction reaches 2.4 eV, so the energy at a charge of +4 and +3 is less sure. The level (+3/+2) lies inside r²SCAN's own valence band, and would leave the gap if it moved with that edge to HSE06's. By this method, the last hole at a charge of +3 is bound hardly more deeply, if at all, than one that traps itself in the perfect crystal, which gains 1.14 eV with its self-interaction avoided. So it may belong or pass to the host, and that charge may not be stable. At a charge of −2 and −4 it has moved so far that it is really an interstitial beside a vacancy. An electron that might trap itself beside it wasn't sought. Only the nearest neighbours are listed, so longer bonds may be left out. HSE06 often makes so wide a gap too narrow, by a few tenths of an eV or, in the widest, by over 2 eV, so levels may lie further from one edge or both than is given, and one just inside the true gap may be missed. The edges' error also passes into the formation energies of charged states, and of those with a shallow or localised carrier."], "on_the_method": {"known_error": "This sort of defect wasn't checked systematically, but donors' levels deeper than 0.1 eV were 0.4 eV from measured ones on average, and anion vacancies' 0.6 eV; formation energies were 0.5 eV off for Schottky and Frenkel pairs, nearly all in halides, and a like calculation of neutral oxygen vacancies was 0.8 eV off."}}, "run_times": {"this_property": ["Our DFT code, r²SCAN single point (26 atoms, 24 k-points): 16 s on 4 vCPUs (Intel Xeon).", "Our DFT code, HSE06 single point (26 atoms, 16 k-points): 49 s on 16 vCPUs (AMD EPYC).", "Our DFT code, r²SCAN single point with band energies (26 atoms, 75 k-points, bands at 4 k-points): 6 s on 16 vCPUs (AMD EPYC).", "Our DFT code, r²SCAN DFPT Γ-point phonons, permittivity and Born charges with their ground state (26 atoms, 24 k-points, further k-points of its own for the field's response): 84 s on 16 vCPUs (Intel Xeon).", "pydefect, finite-size charge corrections, 38 runs: 2 to 4 s each on 4 vCPUs, summing to 82 s.", "Its runs, timed or not, include those on the perfect crystal, and any on an element, but not those behind its hull of competing phases."]}}